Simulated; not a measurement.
{"formula": "BaAgGaF6", "space_group": "P312", "property": "Raman spectrum", "method": {"name": "harmonic modes at Γ, from force constants, Born charges and Raman tensors by perturbation theory in r²SCAN, with Placzek's formula for a powder's areas at 532 nm and 300 K, off resonance", "program": "The DFT code, with our own scripts for the modes, their symmetries and their areas", "known_error": "In our tests on 40 insulators, half of 110 measured Raman lines were met within 1.4%, and nine in ten within 7%; none of those crystals had an imaginary mode at Γ."}, "notes": ["Strongest means of largest area. Widths aren't calculated, and a narrow line may stand taller.", "Only a few kinds of bond are examined in naming a mode's motion, so it may also stretch others.", "Polar modes are given at their transverse frequencies, with only the Raman area that is scattered within about 15 cm⁻¹ of those. Their longitudinal and oblique waves scatter at other frequencies, and are left out of the lines, the total and the shares.", "Stability away from Γ wasn't calculated.", "The remaining notes are on the crystal's structure and ground state.", "r²SCAN puts Cu's and Ag's filled d levels too high, so such a compound's gap is typically 1 to 2 eV too narrow, and can close."], "caution": "Some of these results are doubtful; see the notes after them.", "structure": {"cell": {"a": 5.794, "c": 5.236}, "sites": [["Ag", "1a", 0, 0, 0], ["Ba", "1d", "1/3", "2/3", 0.5], ["Ga", "1e", "2/3", "1/3", 0], ["F", "6l", 0.4003, 0.0627, 0.7918]], "relaxed_in": "r²SCAN", "starting_structure": "a calculated one from the Alexandria database"}, "values": {"lines_allowed_by_symmetry": 11, "strongest_line_cm-1": null, "strongest_line_percent_of_area": null, "strongest_line_efficiency_1e-9_per_cm_per_sr": null, "total_efficiency_1e-9_per_cm_per_sr": null, "lines": [{"frequency_cm-1": 68, "symmetry": "E", "area_percent_of_strongest": null, "kinetic_energy_and_motion": "F 88%; turns GaF₆ groups"}, {"frequency_cm-1": 100, "symmetry": "E", "area_percent_of_strongest": null, "kinetic_energy_and_motion": "Ba 56%, Ag 38%"}, {"frequency_cm-1": 161, "symmetry": "E", "area_percent_of_strongest": null, "kinetic_energy_and_motion": "F 60%, Ag 25%"}, {"frequency_cm-1": 196, "symmetry": "E", "area_percent_of_strongest": null, "kinetic_energy_and_motion": "F 83%; bends GaF₆ groups"}, {"frequency_cm-1": 223, "symmetry": "A1", "area_percent_of_strongest": null, "kinetic_energy_and_motion": "F 100%; bends GaF₆ groups"}, {"frequency_cm-1": 261, "symmetry": "E", "area_percent_of_strongest": null, "kinetic_energy_and_motion": "F 78%, Ga 21%; bends GaF₆ groups"}, {"frequency_cm-1": 299, "symmetry": "E", "area_percent_of_strongest": null, "kinetic_energy_and_motion": "F 81%, Ga 18%; bends GaF₆ groups"}, {"frequency_cm-1": 321, "symmetry": "A1", "area_percent_of_strongest": null, "kinetic_energy_and_motion": "F 100%; bends GaF₆ groups"}, {"frequency_cm-1": 357, "symmetry": "E", "area_percent_of_strongest": null, "kinetic_energy_and_motion": "F 100%; stretches Ga–F antisymmetrically"}, {"frequency_cm-1": 464, "symmetry": "E", "area_percent_of_strongest": null, "kinetic_energy_and_motion": "F 78%, Ga 22%; stretches Ga–F antisymmetrically"}, {"frequency_cm-1": 529, "symmetry": "A1", "area_percent_of_strongest": null, "kinetic_energy_and_motion": "F 100%; stretches Ga–F symmetrically"}], "optical_modes_by_where_symmetry_allows_them": {"Raman": "3A1", "infrared": "5A2", "Raman and infrared": "8E"}, "mean_electronic_permittivity": 2.23}, "ground_state": {"method": "r²SCAN", "program": "dft", "energy_above_hull_meV_per_atom": 51, "magnetic_order": "none"}, "notes_on_the_results": {"notes": ["By the unsettled areas, the line of largest area, at 529 cm⁻¹ and of symmetry A1, has an efficiency of 15.8 × 10⁻⁹ per cm and steradian, and 49% of the area of all the transverse lines. Together, they have 32.0 × 10⁻⁹ per cm and steradian.", "No strongest line or area counts as a value, since the structure is unstable as calculated.", "In the vibration at 529 cm⁻¹, with the largest move of an atom taken as 0.1 Å, the first-order changes of length include +0.10 Å for Ga–F (1.90 Å long) and −0.08 Å for Ba–F (2.62 Å long).", "An imaginary frequency means that in r²SCAN the crystal would distort along that vibration. Moving the atoms along the vibration at 45i cm⁻¹ would lower the space group to P3.", "An imaginary mode, A2 at 45i cm⁻¹, isn't Raman-active, and so isn't among the lines."]}, "run_times": {"this_property": ["r²SCAN DFPT Γ-point phonons, permittivity and Born charges with their ground state (9 atoms, 80 k-points, further k-points of its own for the field's response): 24 s on 16 vCPUs (AMD EPYC).", "r²SCAN DFPT Raman tensors and χ⁽²⁾ with their ground state (9 atoms, 3×3×3 k-mesh, 80-point k-mesh for the density and further k-points of its own for the field's response): 22 s on 16 vCPUs (AMD EPYC).", "Together these used 12 vCPU-minutes."]}}